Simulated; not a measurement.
{"material": "amorphous Sn₆₁Ga₁₈In₁₂Zn₉ oxide", "nominal_atomic_percent": {"Ga": 6.52, "In": 4.35, "O": 63.77, "Sn": 22.1, "Zn": 3.26}, "how_its_cells_were_made": "The learned potential PET-MAD-S 1.6 cooled 6 melts of about 99 atoms (starting temperature 3400 to 3600 K) at 74 to 79 K/ps, with its pressure corrected to DFT's, to 45% of their starting temperature, and then to 300 K in a few ps. VASP, in r²SCAN+rVV10 without spin, then relaxed each glass's atoms and volume at 0 K. Springs kept the hot anions from pairing. So fast a quench leaves more disorder than a real glass has, and the composition may really crystallise or unmix.", "cell": "Number 1 of 6. One cell's values scatter about the glass's.", "atoms_in_the_cell": {"Ga": 6, "In": 4, "O": 62, "Sn": 22, "Zn": 3}, "structure": {"method": "A learned potential's quench, last relaxed in r²SCAN+rVV10 by our DFT code.", "cubic_cell_side_angstrom": 10.579, "positions_angstrom": {"Ga": [[2.04, 9.58, 1.95], [7.94, 1.29, 6.51], [6.78, 7.31, 6.78], [7.04, 9.58, 4.17], [2.67, 10.04, 8.97], [1.39, 7.71, 10.37]], "In": [[8.12, 1.77, 9.76], [4.97, 1.28, 1.18], [4.85, 4.34, 7.18], [6.42, 4.34, 10.26]], "O": [[5.29, 8.19, 10.26], [8.75, 8.47, 0.2], [8.72, 9.46, 3.07], [6.86, 2.61, 0.73], [3.46, 0.28, 2.39], [0.63, 6.92, 6.94], [2.66, 8.04, 9.09], [5.42, 10.13, 5.04], [6.44, 8.58, 2.45], [5.61, 5.45, 8.78], [7.45, 7.87, 5.13], [9.39, 1.91, 3.23], [1.81, 9.8, 7.06], [1.74, 4.09, 9.04], [6.52, 0.55, 2.49], [4.34, 3.45, 0.02], [3.79, 6.17, 0.52], [8.66, 5.06, 0.13], [5.72, 2.77, 5.63], [3.59, 8.28, 2.59], [1.1, 7.85, 1.61], [3.9, 2.58, 7.73], [5.26, 7.88, 7.58], [7.61, 8.88, 7.93], [6.49, 5.33, 6.1], [2.42, 5.22, 3.09], [8.13, 0.25, 5.07], [3.77, 0.76, 10.14], [3.86, 4.6, 5.25], [0.75, 6.9, 4.37], [8.97, 0.61, 0.72], [1.19, 2.62, 3.49], [9.1, 1.2, 7.97], [10.04, 2.75, 10.58], [10.05, 4.38, 2.72], [1.63, 9.62, 4.09], [4.28, 3.27, 2.89], [2.07, 2.68, 0.89], [10.33, 9.42, 8.73], [1.22, 5.27, 0.79], [6.49, 5.85, 1.17], [0.09, 1.22, 5.58], [1.52, 1.09, 8.77], [8.53, 2.95, 5.86], [6.58, 0.07, 10.28], [5.21, 6.13, 3.42], [3.3, 1.23, 5.15], [3.26, 5.73, 7.59], [7.36, 3.97, 3.28], [3.4, 8.06, 5.31], [1.65, 9.65, 0.06], [0.52, 0.19, 2.16], [0.03, 6.72, 9.58], [7.39, 3.44, 8.53], [10.08, 4.44, 7.97], [9.19, 6.83, 2.82], [8.22, 6.48, 7.71], [4.2, 10.25, 7.86], [1.27, 3.86, 5.71], [10.08, 8.97, 5.53], [6.47, 0.81, 7.52], [9.28, 5.25, 5.35]], "Sn": [[9.33, 7.2, 4.83], [2.85, 2.43, 9.49], [9.08, 7.89, 8.89], [10.12, 3.33, 4.64], [4.24, 6.86, 9.05], [10.08, 10.56, 4.07], [5.68, 4.35, 4.27], [0.67, 6.13, 2.55], [2.83, 3.07, 4.43], [3.13, 4.4, 1.36], [0.22, 0.35, 7.42], [5.91, 9.59, 8.71], [10.48, 4.61, 9.96], [3.7, 9.8, 4.11], [5.13, 7.31, 1.66], [0.28, 2.14, 1.71], [8.21, 5.31, 2.04], [4.78, 1.13, 6.51], [7.64, 9.75, 1.3], [8.26, 4.55, 7.06], [1.36, 5.13, 7.28], [1.48, 8.31, 5.78]], "Zn": [[3.49, 6.5, 4.22], [7.58, 2.12, 2.56], [10.32, 10.01, 0.08]]}}, "density": {"method": "The volume that VASP's r²SCAN+rVV10 gave after the learned potential's quench.", "known_error": "It was 4% from the measured density (root mean square) in 45 oxide glasses and dense films.", "g_per_cm3": 6.56}, "thermal_conductivity": {"method": "Calculated by the harmonic theory of Allen and Feldman, in r²SCAN+rVV10 without spin, by our plane-wave PAW DFT code. That relaxed the cell's atoms again at its volume, to 0.003 eV/Å, and found its force constants by perturbation theory, at 500 eV and Γ. They were interpolated to 4×4×4 wavevectors, with the long-ranged forces of the Born charges. A mode's diffusivity sums its couplings to the others by the heat flux, and we gave that sum's delta function a Gaussian's standard deviation of 1.1 meV, which is four spacings of the lower half of the modes. The modes have Bose–Einstein statistics, and the structure is frozen at every temperature. Anharmonicity, the long free paths of sound waves, any electrons' heat and a film's interfaces are left out.", "known_error": "It usually reads low, and it failed its check on films. For about 55 bulk oxide glasses at room temperature, it gave a median 0.8 of the measured value, and 0.65 to 1.1 for eight in ten. About a quarter of those were measured as diffusivities, which we multiplied by our own heat capacities. For 19 oxide and nitride films the median was 0.8 too, but that range was 0.5 to 1.6, and it predicted the changes between one laboratory's films no better than assuming none. In–Zn and In–Ga–Zn oxides read 0.45 to 0.75, and no oxide of Hf or Zr could be checked. Other temperatures are nearly unchecked, and the cold values can be much lower still, as Si₃N₄'s was at 100 K.", "at_300_k_w_per_m_k": 0.847, "along_x_y_and_z_at_300_k_w_per_m_k": [0.87, 0.828, 0.843], "by_temperature_w_per_m_k": {"100 K": 0.443, "150 K": 0.601, "200 K": 0.713, "250 K": 0.792, "300 K": 0.847, "400 K": 0.915, "500 K": 0.952, "600 K": 0.974}}, "dielectric_response": {"method": "Perturbation theory in r²SCAN+rVV10 by our DFT code, on a shifted 2×2×2 mesh, with the ions' part from the harmonic modes at Γ. One soft mode can dominate that part in a cell.", "known_error": "These weren't themselves checked against measurements. In 356 oxide cells both constants were a median 2% above those of a method in VASP, whose static constant erred by about 25% against measured oxides. That one was 1.6 to 1.8 times too high for five of nine films with much La or Zr, and only 0.4 to 0.6 of the four highest measured constants, those of Nb₂O₅, SrTa₂O₆, LaLuO₃ and a bismuth borate.", "electronic_dielectric_constant": 4.31, "static_dielectric_constant": 16.6, "mean_born_charges_e": {"Ga": 3.24, "In": 3.39, "O": -2.1, "Sn": 4.12, "Zn": 2.13}}, "run_times": ["r²SCAN+rVV10 relaxation, perturbation theory with a field and Allen–Feldman sums in our DFT code (97 atoms): 671 s on 16 vCPUs (AMD EPYC)."]}